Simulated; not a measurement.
{"formula": "Sr3Pt3Ge", "space_group": "C2/m", "property": "orbital make-up of the electronic states", "method": {"name": "r²SCAN, with Löwdin's projections of the states", "program": "our DFT code", "known_error": "In our tests on 61 crystals, our DFT code and VASP agreed within 0.05 eV on a centre and 1 point on a share nine times in ten, but another choice of orbitals often changes a share by 10 to 60% of itself, and typically moves a centre by 0.1 eV, or by 0.3 for an early metal's d and 0.7 for a metal's p."}, "notes": ["Our DFT code projects the states on free atoms' orbitals, made orthogonal by Löwdin's method, and our own script averages over energy, so counts and shares are approximate.", "A shell's centre is the mean energy of the middle 80% of its filled states, over all its element's atoms, and its marks are the means around their 10% and 90% points. Its count includes its share of the bonds, so a formally empty shell has one too.", "Energies are from the Fermi level, and states are counted down to −12 eV, or −17 for Ge 4s and Ge 4p. A shell may have gaps between its marks, so its centre is a mean and needn't be a level. Weight in a distant band can pull a mark far out, and the centre too.", "Densities of states are of both spins, and are converged to about 5%, except beside narrow peaks and in dips. Those at the Fermi level are averaged over about 0.1 eV, so beside a steep edge they take in its tail.", "The rest of the states lies in shells that aren't named, such as most elements' outer s, or in no orbital, as between the atoms. Most metals' empty p shells aren't projected on, so their neighbours' counts and shares take in part of that weight.", "The empty d shell of Sr is projected on for the shares, and not for the counts.", "The d shell of Sr is wide enough to take in part of the neighbours' states, so its weight at the Fermi level can be too high.", "These states are calculated without spin–orbit coupling, which would split Pt 5d."], "values": {"filled_shells": {"Pt 5d": {"electrons_per_atom": 9.3, "centre_eV": -2.99, "lower_mark_eV": -4.3, "upper_mark_eV": -1.6}, "Ge 4s": {"electrons_per_atom": 1.6, "centre_eV": -8.86, "lower_mark_eV": -10.3, "upper_mark_eV": -2.0}, "Ge 4p": {"electrons_per_atom": 3.1, "centre_eV": -3.57, "lower_mark_eV": -5.5, "upper_mark_eV": -0.5}}, "states_at_the_fermi_level_per_eV_per_atom": 0.38, "mean_states_per_eV_per_atom_in_ranges_from_the_fermi_level": {"−1.5 to 0 eV": 0.45, "−0.3 to 0 eV": 0.35, "0 to 0.3 eV": 0.51, "0 to 1.5 eV": 0.52}, "shares_at_the_fermi_level_percent": {"Sr 4d": 32, "Pt 5d": 23, "Ge 4p": 20, "Ge 4s": 2, "the rest": 23}, "states_at_the_fermi_level_per_eV_per_atom_of_its_element": {"Sr 4d": 0.28, "Pt 5d": 0.2, "Ge 4s": 0.054, "Ge 4p": 0.54}}, "structure": {"cell": {"a": 11.029, "b": 4.452, "c": 15.228, "beta": 110.8}, "sites": [["Sr", "4i", 0.0243, 0, 0.3833], ["Sr", "4i", 0.1016, 0, 0.9245], ["Sr", "4i", 0.253, 0, 0.2274], ["Pt", "4i", 0.3455, 0, 0.457], ["Pt", "4i", 0.3911, 0, 0.9204], ["Pt", "4i", 0.4325, 0, 0.7549], ["Ge", "4i", 0.2598, 0, 0.596]], "relaxed_in": "r²SCAN", "starting_structure": "a calculated one from the Alexandria database"}, "ground_state": {"method": "r²SCAN", "program": "our DFT code", "energy_above_hull_meV_per_atom": 68, "magnetic_order": "none"}, "notes_on_the_results": {"notes": ["Within 1.5 eV of the Fermi level the density of states, per eV and atom and averaged over about 0.1 eV, is highest (0.67) at −1.30 eV. Within 1.5 eV of the Fermi level it is lowest (0.35) at −0.10 eV."]}, "run_times": {"this_property": ["Our DFT code, r²SCAN single point with density of states, 2 runs (14 atoms, 9×9×9 k-mesh, 16×16×16 k-mesh for the density of states): 7.4 to 8.1 min each on 16 vCPUs (Intel Xeon).", "Of these, the runs added for the analysis of the shells (methods run: r²SCAN) used 2.1 vCPU-hours.", "Of these, the runs added for the analysis of the Fermi level (methods run: r²SCAN) used 2.0 vCPU-hours.", "A calculation may also rest on runs that weren't added for it."]}}